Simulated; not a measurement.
{"material": "Sb on GaSb(110)", "family": "semiconductors under one contact", "design": {"semiconductor": "GaSb", "face": "(110)", "contact": "Sb"}, "name": "Sb on GaSb(110)", "semiconductor": "GaSb", "semiconductor_face": "(110)", "contact": "Sb", "contact_structure": "arsenic type", "contact_space_group": "R-3m", "spin": "none, so any magnetic order is left out", "terminating_element": null, "segregated_element": null, "method": "Periodic cells of alternating semiconductor and contact, each with two interfaces and its own orientation of the contact, which takes the strain. The learned potential PET-MAD chose each cell's endings and arrangement. Our DFT code then relaxed all but the semiconductor's middle in r²SCAN (PAW, 480 eV). A barrier joins r²SCAN's Fermi level to the bulk's HSE06 band edges through the electrostatic potential in that middle, with spin–orbit coupling in the valence edge. It and the interface energy are means of the cell's two interfaces. The interface energy is against the bulk semiconductor and the strained contact, whose strain energy is the learned potential's, at the chemical potentials given, which are in the middle of any range that is left free, and against the pure element for any added atoms. That with no reservoir has each cell at the potentials that favour it least, of those that the two crystals allow. A relaxation has settled once its forces are under 0.12 eV/Å and the next step promises under 0.03 eV, or once they are under 0.35 eV/Å and two steps have gained under 0.03 eV.", "check_against_measurements": {"summary": "The calculated electron barriers were compared with 84 published values, for cleanly laid metals and a few silicides on 16 semiconductors, and their difference between two semiconductors under one contact was 0.42 eV off (root mean square), or 0.38 eV without two partly finished cases. Diamond, SiC, GaN and ZnO were then set aside, as their barriers had been 0.6 to 1.2 eV off in separate checks of changing the contact, and on the other eleven it was 0.30 eV off, against 0.58 eV for predicting none, with barriers that were 0.16 eV too low on average, and nearly 0.4 eV on ZnS, ZnTe and CdTe. The difference between two contacts on one III–V crystal was worse than predicting none, and so was that between two nitrides or other such compounds on Si or Ge. On Ge, counting a later comparison, six of the seven contacts that were calculated under 0.35 eV measure 0.49 to 0.60. The ordered alloys, InAs, GaSb, AlSb, AlP, BP, BAs, BeTe, CdSe, the polar faces of CdS, compound contacts on any of these but Si and Ge, hole barriers, interface energies and the effect of changing the face are unchecked.", "properties": {"electron barrier": {"bar": "missed, with an error in a change of 0.42 eV, against a bar of 0.40 and 1.50 for predicting no change, once two partly finished cases are counted", "least_change_taken_as_resolved": "0.45 eV"}}, "failed": {"a barrier's change between two contacts on one III–V crystal": "an error in a change of 0.22 eV, against a bar of 0.40 and 0.17 for predicting no change", "a barrier's change between two nitrides or other such compounds on Si or Ge": "an error in a change of 0.36 eV, against a bar of 0.40 and 0.26 for predicting no change"}}, "notes": ["every interface is clean and at 0 K; the search lets the outer 3 to 4 Å of each crystal mix, which for a reactive metal can take up most or all of the contact, as that may be only 11 Å thick", "the search is short and can miss the lowest arrangement, and the barriers have no image lowering or band bending", "the k-mesh is shifted to leave out the zone's centre, so states at a band's very edge aren't sampled; a negative barrier means that the Fermi level lies in the band, and its size is rough", "VASP supplied the band edges' small steps from the k-mesh to the true extrema, and the spin–orbit shift"], "caution": "Some of these results are doubtful; see the notes after them.", "electron_barrier_eV": 0.17, "hole_barrier_eV": 0.37, "hse06_band_gap_eV": 0.54, "interface_energy_J_per_m2": 0.49, "interface_energy_with_no_reservoir_J_per_m2": 0.49, "values_are": "means over the cells", "cells_without_a_result": 0, "barrier_standard_error_eV": 0.1, "barrier_standard_error_is": "from the 0.14 eV by which such a contact's cells usually scatter", "chemical_potentials_against_the_elements_eV": {"Ga": -0.47, "Sb": 0.0}, "cells": [{"contact_face": "(01-12)", "contact_strains_percent": [4.1, -4.2], "area_angstrom2": 79.8, "formula": "Ga42Sb82", "electron_barrier_eV": 0.21, "hole_barrier_eV": 0.32, "interface_energy_J_per_m2": 0.42, "k_mesh": [4, 2, 1], "largest_force_eV_per_angstrom": 0.111, "relaxation_settled": true, "thickest_mixed_layer_angstrom": 0.0, "contact_atoms": 40, "contact_atoms_over_3.6_angstrom_from_the_semiconductors": 28, "structure_from_the_learned_potential": {"lattice_angstrom": [[0.0, 6.132, 0.0], [-13.008, 0.0, 0.0], [-4.351, -2.905, 46.575]], "species": ["Sb", "Sb", "Sb", "Sb", "Sb", "Sb", "Sb", "Sb", "Sb", "Sb", "Ga", "Sb", "Ga", "Ga", "Sb", "Sb", "Ga", "Ga", "Ga", "Sb", "Ga", "Ga", "Sb", "Sb", "Sb", "Ga", "Sb", "Sb", "Ga", "Ga", "Ga", "Sb", "Sb", "Sb", "Sb", "Ga", "Ga", "Ga", "Sb", "Sb", "Sb", "Ga", "Ga", "Ga", "Sb", "Sb", "Sb", "Ga", "Ga", "Ga", "Sb", "Sb", "Sb", "Ga", "Ga", "Ga", "Sb", "Sb", "Sb", "Ga", "Ga", "Ga", "Sb", "Sb", "Sb", "Ga", "Ga", "Ga", "Sb", "Sb", "Sb", "Ga", "Ga", "Ga", "Ga", "Ga", "Ga", "Sb", "Sb", "Sb", "Sb", "Sb", "Sb", "Ga", "Ga", "Ga", "Ga", "Ga", "Ga", "Sb", "Sb", "Sb", "Sb", "Sb", "Sb", "Sb", "Sb", "Sb", "Sb", "Sb", "Sb", "Sb", "Sb", "Sb", "Sb", "Sb", "Sb", "Sb", "Sb", "Sb", "Sb", "Sb", "Sb", "Sb", "Sb", "Sb", "Sb", "Sb", "Sb", "Sb", "Sb", "Sb", "Sb", "Sb"], "cartesian_positions_angstrom": [[-0.772, 2.128, -16.665], [-10.438, 4.996, -17.263], [-3.842, 5.26, -16.796], [-0.862, 5.38, -16.7], [-7.503, 4.909, -17.323], [-4.268, 2.021, -17.036], [-10.864, 2.165, -16.594], [-7.101, 2.066, -16.637], [-4.304, 4.395, -14.098], [-8.666, 4.819, -14.156], [-6.694, 3.066, -14.141], [0.008, 4.679, -13.982], [-10.74, 3.189, -14.105], [-2.003, 2.991, -14.052], [-6.509, 1.517, -11.983], [-10.814, 1.597, -11.952], [-4.352, 6.094, -12.0], [-8.684, 6.135, -11.905], [-12.972, 6.22, -11.837], [-2.18, 1.482, -11.904], [-6.499, 3.049, -9.799], [-10.816, 3.075, -9.756], [-8.658, 4.607, -9.742], [-4.347, 4.605, -9.784], [0.014, 4.594, -9.744], [-2.178, 3.081, -9.765], [-6.499, 1.543, -7.6], [-10.835, 1.534, -7.59], [-8.662, 6.136, -7.58], [-4.339, 6.132, -7.597], [-13.006, 6.137, -7.583], [-2.169, 1.538, -7.596], [0.0, 4.599, -5.42], [-8.672, 4.599, -5.42], [-4.336, 4.599, -5.42], [-10.84, 3.066, -5.42], [-6.504, 3.066, -5.42], [-2.168, 3.066, -5.42], [-10.84, 1.533, -3.252], [-6.504, 1.533, -3.252], [-2.168, 1.533, -3.252], [-8.672, 0.0, -3.252], [-4.336, 0.0, -3.252], [0.0, 0.0, -3.252], [-8.672, 4.599, -1.084], [-4.336, 4.599, -1.084], [0.0, 4.599, -1.084], [-6.504, 3.066, -1.084], [-2.168, 3.066, -1.084], [-10.84, 3.066, -1.084], [-6.504, 1.533, 1.084], [-2.168, 1.533, 1.084], [-10.84, 1.533, 1.084], [-4.336, 0.0, 1.084], [0.0, 0.0, 1.084], [-8.672, 0.0, 1.084], [-4.336, 4.599, 3.252], [0.0, 4.599, 3.252], [-8.672, 4.599, 3.252], [-2.168, 3.066, 3.252], [-10.84, 3.066, 3.252], [-6.504, 3.066, 3.252], [-2.168, 1.533, 5.42], [-10.84, 1.533, 5.42], [-6.504, 1.533, 5.42], [0.0, 0.0, 5.42], [-8.672, 0.0, 5.42], [-4.336, 0.0, 5.42], [-8.671, 4.598, 7.59], [-4.337, 4.606, 7.6], [-0.006, 4.6, 7.595], [-6.499, 3.067, 7.582], [-2.177, 3.064, 7.597], [-10.842, 3.069, 7.583], [-4.34, 6.111, 9.799], [-8.659, 6.136, 9.759], [-13.025, 6.144, 9.763], [-6.499, 1.536, 9.743], [-2.187, 1.534, 9.78], [-10.835, 1.526, 9.745], [-4.352, 4.576, 11.983], [-13.032, 4.545, 11.904], [-8.661, 4.656, 11.955], [-6.529, 3.065, 11.906], [-2.194, 3.024, 11.992], [-10.819, 3.147, 11.84], [-4.53, -0.008, 14.142], [-8.588, 0.111, 14.113], [-12.853, -0.077, 14.05], [-2.147, 1.326, 14.088], [-6.509, 1.736, 14.151], [-10.842, 1.606, 13.985], [-11.629, 5.189, 16.668], [-1.697, 2.204, 16.787], [-8.293, 1.955, 17.25], [-4.95, 5.145, 16.642], [-8.714, 5.236, 16.606], [-5.361, 1.883, 17.302], [-2.115, 5.107, 17.031], [-11.729, 2.305, 16.698], [-5.42, 4.954, 20.494], [-2.207, 1.846, 20.164], [-11.915, 5.153, 19.707], [-8.699, 1.92, 20.094], [-11.599, 1.915, 20.014], [-8.339, 4.912, 20.368], [-5.092, 1.777, 20.217], [-1.816, 5.032, 19.88], [-8.718, 4.919, 23.224], [-5.408, 2.027, 23.625], [-2.203, 4.972, 23.34], [-11.935, 1.907, 22.936], [-1.846, 1.838, 23.03], [-11.626, 4.87, 23.146], [-8.331, 1.949, 23.538], [-5.108, 4.948, 23.406], [-11.926, 4.909, 26.06], [-8.7, 1.954, 26.399], [-5.403, 5.295, 26.868], [-2.188, 2.018, 26.466], [-5.084, 2.039, 26.55], [-1.833, 4.947, 26.199], [-11.58, 1.868, 26.349], [-8.315, 5.177, 26.687]]}, "structure_relaxed_in_r2scan": {"lattice_angstrom": [[0.0, 6.132, 0.0], [-13.008, 0.0, 0.0], [-4.283, -3.22, 46.477]], "species": ["Sb", "Sb", "Sb", "Sb", "Sb", "Sb", "Sb", "Sb", "Sb", "Sb", "Ga", "Sb", "Ga", "Ga", "Sb", "Sb", "Ga", "Ga", "Ga", "Sb", "Ga", "Ga", "Sb", "Sb", "Sb", "Ga", "Sb", "Sb", "Ga", "Ga", "Ga", "Sb", "Sb", "Sb", "Sb", "Ga", "Ga", "Ga", "Sb", "Sb", "Sb", "Ga", "Ga", "Ga", "Sb", "Sb", "Sb", "Ga", "Ga", "Ga", "Sb", "Sb", "Sb", "Ga", "Ga", "Ga", "Sb", "Sb", "Sb", "Ga", "Ga", "Ga", "Sb", "Sb", "Sb", "Ga", "Ga", "Ga", "Sb", "Sb", "Sb", "Ga", "Ga", "Ga", "Ga", "Ga", "Ga", "Sb", "Sb", "Sb", "Sb", "Sb", "Sb", "Ga", "Ga", "Ga", "Ga", "Ga", "Ga", "Sb", "Sb", "Sb", "Sb", "Sb", "Sb", "Sb", "Sb", "Sb", "Sb", "Sb", "Sb", "Sb", "Sb", "Sb", "Sb", "Sb", "Sb", "Sb", "Sb", "Sb", "Sb", "Sb", "Sb", "Sb", "Sb", "Sb", "Sb", "Sb", "Sb", "Sb", "Sb", "Sb", "Sb", "Sb"], "cartesian_positions_angstrom": [[-0.898, 2.287, -16.66], [-10.636, 5.362, -17.096], [-4.018, 5.301, -16.746], [-1.068, 5.384, -16.677], [-7.726, 5.334, -16.969], [-4.392, 2.237, -17.023], [-10.974, 2.318, -16.745], [-7.26, 2.238, -16.741], [-4.341, 4.348, -14.057], [-8.643, 4.733, -14.066], [-6.701, 2.953, -14.162], [0.002, 4.734, -13.967], [-10.809, 3.169, -14.193], [-1.99, 3.052, -13.974], [-6.501, 1.499, -11.955], [-10.83, 1.641, -11.966], [-4.354, 6.067, -11.98], [-8.706, 6.185, -11.886], [-12.967, 6.234, -11.806], [-2.19, 1.472, -11.891], [-6.499, 3.062, -9.793], [-10.827, 3.084, -9.752], [-8.669, 4.61, -9.756], [-4.344, 4.604, -9.765], [0.006, 4.594, -9.736], [-2.186, 3.077, -9.759], [-6.506, 1.545, -7.602], [-10.836, 1.532, -7.594], [-8.663, 6.131, -7.584], [-4.342, 6.14, -7.589], [-13.009, 6.137, -7.578], [-2.17, 1.537, -7.59], [0.0, 4.599, -5.42], [-8.672, 4.599, -5.42], [-4.336, 4.599, -5.42], [-10.84, 3.066, -5.42], [-6.504, 3.066, -5.42], [-2.168, 3.066, -5.42], [-10.84, 1.533, -3.252], [-6.504, 1.533, -3.252], [-2.168, 1.533, -3.252], [-8.672, 0.0, -3.252], [-4.336, 0.0, -3.252], [0.0, 0.0, -3.252], [-8.672, 4.599, -1.084], [-4.336, 4.599, -1.084], [0.0, 4.599, -1.084], [-6.504, 3.066, -1.084], [-2.168, 3.066, -1.084], [-10.84, 3.066, -1.084], [-6.504, 1.533, 1.084], [-2.168, 1.533, 1.084], [-10.84, 1.533, 1.084], [-4.336, 0.0, 1.084], [0.0, 0.0, 1.084], [-8.672, 0.0, 1.084], [-4.336, 4.599, 3.252], [0.0, 4.599, 3.252], [-8.672, 4.599, 3.252], [-2.168, 3.066, 3.252], [-10.84, 3.066, 3.252], [-6.504, 3.066, 3.252], [-2.168, 1.533, 5.42], [-10.84, 1.533, 5.42], [-6.504, 1.533, 5.42], [0.0, 0.0, 5.42], [-8.672, 0.0, 5.42], [-4.336, 0.0, 5.42], [-8.66, 4.586, 7.59], [-4.33, 4.6, 7.599], [0.006, 4.591, 7.587], [-6.488, 3.055, 7.588], [-2.166, 3.063, 7.595], [-10.834, 3.06, 7.583], [-4.318, 6.106, 9.793], [-8.646, 6.127, 9.751], [-13.012, 6.12, 9.761], [-6.488, 1.521, 9.753], [-2.163, 1.513, 9.766], [-10.821, 1.503, 9.735], [-4.313, 4.532, 11.95], [-13.011, 4.502, 11.888], [-8.643, 4.671, 11.958], [-6.517, 3.087, 11.888], [-2.168, 2.968, 11.984], [-10.781, 3.133, 11.811], [-4.507, -0.154, 14.157], [-8.615, 0.066, 14.18], [-12.809, -0.057, 13.973], [-2.148, 1.243, 14.062], [-6.448, 1.628, 14.065], [-10.816, 1.624, 13.972], [-11.713, 5.292, 16.675], [-1.823, 2.17, 16.759], [-8.442, 2.198, 17.1], [-5.061, 5.234, 16.729], [-8.782, 5.31, 16.716], [-5.533, 2.185, 16.97], [-2.196, 5.225, 17.043], [-11.879, 2.258, 16.681], [-5.476, 5.22, 20.404], [-2.278, 2.108, 20.174], [-12.007, 5.226, 19.787], [-8.735, 2.178, 19.992], [-11.666, 2.161, 19.963], [-8.412, 5.234, 20.278], [-5.2, 2.162, 20.202], [-1.933, 5.176, 19.922], [-8.748, 5.188, 23.163], [-5.48, 2.123, 23.486], [-2.241, 5.18, 23.37], [-11.985, 2.152, 23.0], [-1.921, 2.134, 23.059], [-11.676, 5.215, 23.143], [-8.426, 2.114, 23.43], [-5.171, 5.195, 23.386], [-11.974, 5.211, 26.126], [-8.767, 2.06, 26.315], [-5.49, 5.153, 26.711], [-2.217, 2.135, 26.493], [-5.148, 2.1, 26.531], [-1.899, 5.207, 26.259], [-11.69, 2.135, 26.291], [-8.423, 5.114, 26.581]]}}, {"contact_face": "(10-11)", "contact_strains_percent": [6.7, -5.8], "area_angstrom2": 53.2, "formula": "Ga26Sb49", "electron_barrier_eV": 0.12, "hole_barrier_eV": 0.42, "interface_energy_J_per_m2": 0.56, "k_mesh": [4, 4, 1], "largest_force_eV_per_angstrom": 0.092, "relaxation_settled": true, "thickest_mixed_layer_angstrom": 0.0, "contact_atoms": 23, "contact_atoms_over_3.6_angstrom_from_the_semiconductors": 16, "structure_from_the_learned_potential": {"lattice_angstrom": [[4.336, 6.132, 0.0], [-4.336, 6.132, 0.0], [0.003, 4.105, 43.647]], "species": ["Sb", "Sb", "Sb", "Sb", "Sb", "Ga", "Ga", "Sb", "Sb", "Sb", "Sb", "Ga", "Ga", "Sb", "Ga", "Ga", "Sb", "Sb", "Sb", "Ga", "Ga", "Sb", "Sb", "Ga", "Ga", "Sb", "Sb", "Ga", "Ga", "Sb", "Sb", "Ga", "Ga", "Sb", "Sb", "Ga", "Ga", "Sb", "Sb", "Ga", "Ga", "Sb", "Sb", "Ga", "Ga", "Ga", "Ga", "Sb", "Sb", "Sb", "Ga", "Sb", "Ga", "Ga", "Ga", "Sb", "Sb", "Sb", "Sb", "Sb", "Sb", "Sb", "Sb", "Sb", "Sb", "Sb", "Sb", "Sb", "Sb", "Sb", "Sb", "Sb", "Sb", "Sb", "Sb"], "cartesian_positions_angstrom": [[2.088, 7.098, -15.853], [2.2, 2.976, -14.53], [0.257, 5.13, -14.556], [0.055, 10.951, -14.362], [-2.044, 3.083, -13.966], [0.026, 12.178, -11.991], [-0.013, 6.087, -12.072], [-2.176, 7.693, -11.978], [2.157, 7.546, -11.701], [-0.005, 4.61, -9.831], [0.022, 10.726, -9.766], [2.174, 3.083, -9.778], [-2.151, 3.077, -9.657], [-2.168, 7.67, -7.61], [-0.006, 6.118, -7.615], [0.011, 12.257, -7.59], [2.173, 7.64, -7.548], [0.0, 10.731, -5.42], [0.0, 4.599, -5.42], [-2.168, 9.198, -5.42], [-2.168, 3.066, -5.42], [-2.168, 7.665, -3.252], [2.168, 7.665, -3.252], [0.0, 0.0, -3.252], [0.0, 6.132, -3.252], [0.0, 10.731, -1.084], [0.0, 4.599, -1.084], [-2.168, 9.198, -1.084], [-2.168, 3.066, -1.084], [-2.168, 7.665, 1.084], [2.168, 7.665, 1.084], [-4.336, 6.132, 1.084], [0.0, 6.132, 1.084], [0.0, 10.731, 3.252], [0.0, 4.599, 3.252], [2.168, 3.066, 3.252], [-2.168, 3.066, 3.252], [-2.168, 7.665, 5.42], [2.168, 7.665, 5.42], [-4.336, 6.132, 5.42], [0.0, 6.132, 5.42], [-0.001, 4.585, 7.58], [-0.004, 10.738, 7.594], [-2.163, 9.194, 7.587], [2.158, 9.192, 7.602], [0.004, 6.1, 9.754], [4.324, 6.151, 9.757], [-2.153, 7.651, 9.752], [2.145, 7.668, 9.79], [-0.014, 4.511, 11.892], [-2.13, 9.238, 11.88], [0.015, 10.771, 11.941], [2.123, 9.123, 12.028], [4.158, 6.297, 14.012], [0.102, 6.177, 13.907], [-2.153, 7.594, 13.982], [2.089, 7.89, 14.382], [-0.184, 4.859, 16.462], [-0.333, 11.154, 16.401], [-1.086, 8.408, 16.514], [1.857, 6.44, 17.765], [-2.437, 5.328, 18.289], [0.786, 2.517, 17.896], [2.232, 4.275, 19.706], [2.554, 9.183, 20.069], [-0.863, 7.253, 20.515], [0.068, 4.704, 21.564], [0.542, 9.22, 22.146], [-3.273, 7.08, 22.1], [1.718, 7.114, 23.689], [-2.152, 5.276, 24.079], [1.76, 3.014, 23.969], [-0.642, 7.355, 25.439], [-0.035, 11.707, 25.906], [-0.679, 2.277, 25.498]]}, "structure_relaxed_in_r2scan": {"lattice_angstrom": [[4.336, 6.132, 0.0], [-4.336, 6.132, 0.0], [0.009, 4.148, 43.57]], "species": ["Sb", "Sb", "Sb", "Sb", "Sb", "Ga", "Ga", "Sb", "Sb", "Sb", "Sb", "Ga", "Ga", "Sb", "Ga", "Ga", "Sb", "Sb", "Sb", "Ga", "Ga", "Sb", "Sb", "Ga", "Ga", "Sb", "Sb", "Ga", "Ga", "Sb", "Sb", "Ga", "Ga", "Sb", "Sb", "Ga", "Ga", "Sb", "Sb", "Ga", "Ga", "Sb", "Sb", "Ga", "Ga", "Ga", "Ga", "Sb", "Sb", "Sb", "Ga", "Sb", "Ga", "Ga", "Ga", "Sb", "Sb", "Sb", "Sb", "Sb", "Sb", "Sb", "Sb", "Sb", "Sb", "Sb", "Sb", "Sb", "Sb", "Sb", "Sb", "Sb", "Sb", "Sb", "Sb"], "cartesian_positions_angstrom": [[2.12, 7.132, -15.784], [2.21, 2.938, -14.478], [0.298, 5.14, -14.595], [0.038, 10.931, -14.346], [-2.028, 3.119, -13.909], [0.006, 12.18, -11.985], [-0.013, 6.059, -12.09], [-2.179, 7.676, -11.949], [2.134, 7.556, -11.698], [-0.015, 4.608, -9.816], [0.017, 10.732, -9.75], [2.169, 3.086, -9.773], [-2.157, 3.075, -9.648], [-2.168, 7.677, -7.606], [-0.006, 6.115, -7.619], [0.008, 12.256, -7.588], [2.17, 7.647, -7.544], [0.0, 10.731, -5.42], [0.0, 4.599, -5.42], [-2.168, 9.198, -5.42], [-2.168, 3.066, -5.42], [-2.168, 7.665, -3.252], [2.168, 7.665, -3.252], [0.0, 0.0, -3.252], [0.0, 6.132, -3.252], [0.0, 10.731, -1.084], [0.0, 4.599, -1.084], [-2.168, 9.198, -1.084], [-2.168, 3.066, -1.084], [-2.168, 7.665, 1.084], [2.168, 7.665, 1.084], [-4.336, 6.132, 1.084], [0.0, 6.132, 1.084], [0.0, 10.731, 3.252], [0.0, 4.599, 3.252], [2.168, 3.066, 3.252], [-2.168, 3.066, 3.252], [-2.168, 7.665, 5.42], [2.168, 7.665, 5.42], [-4.336, 6.132, 5.42], [0.0, 6.132, 5.42], [-0.004, 4.592, 7.58], [-0.002, 10.746, 7.595], [-2.165, 9.195, 7.586], [2.158, 9.188, 7.6], [-0.001, 6.105, 9.752], [4.32, 6.155, 9.76], [-2.158, 7.662, 9.75], [2.142, 7.677, 9.784], [-0.024, 4.521, 11.884], [-2.139, 9.25, 11.865], [0.012, 10.776, 11.93], [2.117, 9.126, 12.017], [4.157, 6.299, 14.024], [0.088, 6.17, 13.928], [-2.158, 7.597, 13.951], [2.079, 7.901, 14.371], [-0.198, 4.895, 16.468], [-0.333, 11.186, 16.416], [-1.112, 8.405, 16.467], [1.866, 6.416, 17.773], [-2.427, 5.376, 18.324], [0.774, 2.489, 17.848], [2.234, 4.232, 19.673], [2.567, 9.206, 20.06], [-0.871, 7.28, 20.526], [0.111, 4.723, 21.559], [0.585, 9.231, 22.142], [-3.268, 7.089, 22.113], [1.71, 7.1, 23.666], [-2.158, 5.263, 24.066], [1.733, 3.015, 24.001], [-0.644, 7.347, 25.408], [-0.023, 11.634, 25.903], [-0.631, 2.201, 25.507]]}}], "notes_on_the_results": {"notes": ["at electron barriers under 0.20 eV the Fermi level is inside r²SCAN's own conduction band, whose electrons may hold the barrier up", "the calculated gap is 0.2 to 0.4 eV narrower than the measured one"]}, "run_times": ["structure search with the learned potential PET-MAD, 2 runs (75 to 124 atoms): 657 to 1,050 s each on 16 vCPUs (AMD EPYC).", "r²SCAN relaxation in our DFT code, 2 runs (75 to 124 atoms): 92 to 624 s each on 16 vCPUs (Intel Xeon).", "r²SCAN single point in our DFT code (124 atoms): 1,359 s on 16 vCPUs (AMD EPYC).", "r²SCAN single point in our DFT code (75 atoms): 131 s on 16 vCPUs (AMD EPYC)."]}